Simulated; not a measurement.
{"formula": "YAuZn2", "space_group": "Cmcm", "property": "Mössbauer parameters", "of": {"nucleus": "197Au"}, "method": {"name": "r²SCAN", "program": "dft", "known_error": "Those of linear gold(I) were 11 to 38% too small, and those of square-planar gold(III) up to 1.9 mm/s off, most of all where the measured one is near zero."}, "notes": ["Spin–orbit coupling is left out, which can move the gradients at and beside Au. In our tests it moved some heavy elements' by next to nothing, and Bi's in Bi₂Se₃ by over half.", "Where the asymmetry is near 1, the signs and Vzz's axis say little.", "The line was fitted to shifts from −1.47 to +2.45 mm/s, so one outside that range may be further off."], "values": {"sites": {"Au": {"isomer_shift_mm_per_s": null, "quadrupole_splitting_mm_per_s": -1.62, "Vzz_1e21_V_per_m2": -13.5, "asymmetry": 0.91, "Vzz_axis": "along a"}}}, "structure": {"cell": {"a": 4.484, "b": 9.925, "c": 6.748}, "sites": [["Y", "4c", 0, 0.09, 0.25], ["Au", "4c", 0, 0.7934, 0.25], ["Zn", "8f", 0, 0.3782, 0.0602]], "relaxed_in": "r²SCAN", "starting_structure": "a calculated one from the Alexandria database"}, "ground_state": {"method": "r²SCAN", "program": "dft", "energy_above_hull_meV_per_atom": 13, "magnetic_order": "none"}, "notes_on_the_results": {"notes": ["The parameters are for atoms at rest. Velocities are for the γ ray of 77.3 keV. The splitting has the sign of eQVzz, for the ground level's tabulated quadrupole moment Q of +547 mb (Stone, IAEA, INDC(NDS)-0833, 2021).", "At Au the isomer shift comes out as +4.68 mm/s.", "By Löwdin's projections in the DFT code, Au's d orbitals hold 9.66 electrons, and dxy + dx²−y² − (dxz + dyz)/2 − dz² is 0.00, with z along the axis of Vzz. These counts move charge from anions to cations, so they compare only between sites with like neighbours, and to about 0.03 electron. A positive imbalance makes Vzz more positive, but uneven p orbitals, which aren't counted, often outweigh it.", "The isomer shift is against a source in Pt, from the density at the nucleus by a straight line that is fitted to the measured shifts of 12 sites. It misses those by nearly a fifth of their range, so the shift isn't given as a value."]}, "run_times": {"this_property": ["r²SCAN single point with electric field gradients (8 atoms, 2,592 k-points): 3.1 min on 4 vCPUs (Intel Xeon).", "r²SCAN single point with electric field gradients on a coarser k-mesh as a check (8 atoms, 1,350 k-points): 38 s on 4 vCPUs (Intel Xeon).", "r²SCAN single point (8 atoms, 600 k-points): 32 s on 4 vCPUs (AMD EPYC).", "Together these used 17 vCPU-minutes."]}}